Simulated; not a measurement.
{"formula": "Cs2NdGdS4", "space_group": "P-3m1", "property": "relaxed structure and formation energy", "method": {"name": "r²SCAN+rVV10", "program": "our DFT code"}, "notes": ["A learned potential took the relaxation's first steps, and DFT finished it. No distortion of lower symmetry was looked for, except any that an order of spins or orbitals brings, so the crystal may be unstable against one.", "The hull is built from a list of measured and predicted phases of these elements, in the same method. Most of those were relaxed by a learned potential and then loosely by DFT, which in a few left the potential's cell as it was.", "A label such as S1 counts that element's sites, in the structure's order.", "Our list of phases has no other structure of this formula, so none was compared.", "Nd is calculated as trivalent, with its 4f electrons held in the core, so their moment and levels are left out. Its PAW file is pslibrary's, regenerated with an added f projector that was set by agreement with VASP.", "Holding 4f in the core leaves false steps in formation energy from one lanthanide to the next. The energy above the hull mostly cancels these steps. A frozen 4f shell overstates the lanthanides' contraction. In our r²SCAN tests against measured cells, insulators' volumes were typically 2% too large with Pr or Nd and 1 to 2% too small with Dy to Tm, against 0.5% too large with Y, La or Lu.", "Its gap is called direct or indirect in the zone of the magnetic cell, which is twice as large as the crystal's primitive cell and folds its bands.", "The gap in r²SCAN+rVV10 is usually too narrow, but the 4f levels that are left out, above all Pr's and Tb's, can really lie inside a wide gap, and make the real one narrower still.", "r²SCAN+rVV10 can choose the wrong magnetic order, or give one to a crystal that really has none."], "structure": {"cell": {"a": 4.154, "c": 16.059}, "sites": [["Cs", "2d", "1/3", "2/3", 0.2523], ["Nd", "1a", 0, 0, 0], ["Gd", "1b", 0, 0, 0.5], ["S", "2d", "1/3", "2/3", 0.5909], ["S", "2d", "1/3", "2/3", 0.9039]], "relaxed_in": "r²SCAN+rVV10", "before_relaxation": {"source": "a calculated one from the Open Quantum Materials Database", "space_group": "P-3m1", "cell": {"a": 4.187, "c": 16.139}, "sites": [["Cs", "2d", "1/3", "2/3", 0.2516], ["Nd", "1a", 0, 0, 0], ["Gd", "1b", 0, 0, 0.5], ["S", "2d", "1/3", "2/3", 0.5906], ["S", "2d", "1/3", "2/3", 0.9045]]}}, "values": {"formation_energy_eV_per_atom": -2.135, "energy_above_hull_meV_per_atom": 2, "band_gap_eV": 2.48, "gap_is_direct": true, "least_direct_gap_eV": 2.48, "density_g_per_cm3": 4.81, "volume_Å3_per_atom": 30.0, "magnetic_order_without_the_4f_moments_of_Nd": "antiferromagnetic", "kind_of_order_is_decided_in_this_method": true, "net_moment_without_the_4f_moments_of_Nd_μB_per_formula_unit": 0.0, "dimensions_of_bonding": 3, "is_polar": false, "nearest_neighbours_Å": {"Gd–S": 2.81, "Nd–S": 2.85, "Cs–S": 3.47}, "neighbours": {"Cs": "6 S (3 at 3.47 and 3 at 3.48 Å) [CsS₆ trigonal prism]", "Nd": "6 S at 2.85 Å [NdS₆ octahedron, angles 87 to 93°]", "Gd": "6 S at 2.81 Å [GdS₆ octahedron, angles 85 to 95°]", "S1": "3 Gd at 2.81 Å and 3 Cs at 3.48 Å", "S2": "3 Nd at 2.85 Å and 3 Cs at 3.47 Å"}, "lowest_mixture_of_other_formulas": [{"formula": "CsNdS2", "space_group": "P6_3/mmc", "share_of_atoms": 0.5, "formation_energy_eV_per_atom": -2.136, "structure_is_from": "the Materials Project"}, {"formula": "CsGdS2", "space_group": "P6_3/mmc", "share_of_atoms": 0.5, "formation_energy_eV_per_atom": -2.139}], "energy_above_that_mixture_meV_per_atom": 2}, "notes_on_the_results": {"notes": ["Through its 6 S, Nd shares edges with 6 Nd. Through its 6 S, Gd shares edges with 6 Gd. That count leaves out Cs.", "The formation energy is relative to bcc Cs, double hcp Nd, ferromagnetic hcp Gd and orthorhombic S₈."], "on_the_method": {"known_error": "On compounds with a large volume per atom in our tests, it missed measured formation enthalpies by 0.06 eV per atom and volumes by 1.7% on average. Its competing phases and elements may have used any of our builds. Put on one zero, their energies agreed within 0.13 meV per atom in nine of ten, but about one magnetic run in fifty ended in another state."}}, "run_times": {"relaxation_and_ground_state": ["The learned potential PET-OMat, first guess at the structure, which DFT may not use (8 atoms): 6 s on 4 vCPUs (Intel Xeon).", "Our DFT code, r²SCAN+rVV10 single point, 5 runs (spin-polarised): from 18 s (8 atoms, 72 k-points) to 42 s (16 atoms, 36 k-points, light settings) on 4 vCPUs (Intel Xeon), summing to 2.2 min.", "Our DFT code, r²SCAN+rVV10 single point, 5 runs (spin-polarised): from 13 s (8 atoms, 288 k-points) to 38 s (16 atoms, 144 k-points) on 16 vCPUs, summing to 1.7 min.", "Our DFT code, r²SCAN+rVV10 relaxation (8 atoms, 72 k-points, spin-polarised, 4 steps): 12 s on 16 vCPUs (Intel Xeon).", "Our DFT code, r²SCAN+rVV10 single point with band energies, 2 runs (16 atoms, 144 k-points, spin-polarised): 48 s (bands at 33 k-points) and 58 s (bands at 50 k-points) on 16 vCPUs (Intel Xeon).", "Together these used 68 vCPU-minutes."]}}